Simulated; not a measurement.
{"formula": "CaP7", "space_group": "P2_1/c", "property": "refractive index and optical absorption", "method": {"name": "r²SCAN by independent particles, moved to HSE06's gap, without excitons, local fields, phonons or spin–orbit coupling", "program": "dft", "known_error": "In our tests on 54 crystals with direct gaps over 1.2 eV, it missed the refractive index measured below the gap by 3% on average, while Abbe numbers were about a quarter too high, and absorption near the edge was often only half the measured."}, "notes": ["The onsets share the error of HSE06's gap. In our tests on 150 semiconductors to which it gave 1 to 4 eV, HSE06 missed the measured gap by 0.3 eV on average, and was up to about 1 eV too narrow in ionic ones.", "Coordinates of k are in the reciprocal axes of the conventional cell.", "The remaining notes are on the crystal's structure and ground state.", "The gap in r²SCAN is typically 20 to 30% too narrow, by our tests."], "caution": "Some of these results are doubtful; see the notes after them.", "values": {"refractive_index_at_long_wavelengths": 3.18, "electronic_permittivity": 10.1, "refractive_index_at_589_nm": 3.92, "refractive_index_at_589_nm_by_polarisation": {"at 20° from c": 3.5, "along b": 3.92, "at 53° from a": 4.3}, "birefringence_at_long_wavelengths": 0.371, "birefringence_at_589_nm": 0.795, "abbe_number": null, "onset_of_direct_absorption_at_1_per_μm_eV": 1.98, "onset_above_band_gap_eV": 0.36, "onset_of_direct_absorption_at_10_per_μm_eV": 2.4, "direct_absorption_at_589_nm_per_μm": 4.2, "efficiency_of_an_ideal_solar_cell_0.5_μm_thick_by_direct_absorption_percent": 18.6}, "structure": {"cell": {"a": 10.416, "b": 5.698, "c": 13.187, "beta": 122.76}, "sites": [["Ca", "4e", 0.2411, 0.1054, 0.2769], ["P", "4e", 0.0002, 0.5395, 0.9173], ["P", "4e", 0.0437, 0.2014, 0.8636], ["P", "4e", 0.2153, 0.0514, 0.0404], ["P", "4e", 0.223, 0.702, 0.9715], ["P", "4e", 0.3613, 0.5886, 0.2754], ["P", "4e", 0.4193, 0.5608, 0.1388], ["P", "4e", 0.4252, 0.2146, 0.0666]], "relaxed_in": "r²SCAN", "starting_structure": "a guess, made by putting other elements into another crystal's structure, and relaxing or resizing it with learned potentials"}, "ground_state": {"method": "r²SCAN", "program": "dft", "energy_above_hull_meV_per_atom": 0, "magnetic_order": "none"}, "notes_on_the_results": {"notes": ["Every transition is moved up by 0.43 eV, which makes the least direct gap 1.89 eV, as in HSE06. The band gap in HSE06 is 1.62 eV, and without phonons nothing is absorbed between the two.", "The transition across r²SCAN's least direct gap, at a point near k = (0.51, 0.35, −0.02), is weak: its Kane energy 2|p|²/m is 0.11 eV, as a mean over polarisations. The first transition at that point whose mean Kane energy is 1 eV or more lies 0.89 eV higher.", "Some polarisation reaches 1 per μm at 1.96 eV, and at 2.08 eV all of them do, a spread of 0.12 eV. The first polarisation lies along b and the last at 13° from c, 90° apart.", "Up to 9 eV, the mean ε₂, smoothed, has a peak of 14 at 4.9 eV.", "Light of 589 nm lies above the direct gap, so the index there is the real part of a complex one, which we haven't tested and which can change fast with the wavelength. The mean index rises by 0.4482 from 656 to 486 nm, for an Abbe number of 6.5, which doesn't count, since the crystal absorbs at or near those wavelengths.", "Sunlight (AM1.5G) offers 24.8 mA/cm² above the band gap of 1.62 eV, of which a film 500 nm thick on a mirror, with no reflection at its front, absorbs 15.4 by direct transitions. With only the radiative loss of a perfect absorber with that gap, a film's efficiency would be 18.6%."]}, "run_times": {"this_property": ["HSE06 single point with band energies (32 atoms, 18 k-points, bands at 9 k-points): 53 s on 32 vCPUs (AMD EPYC).", "r²SCAN single point with independent-particle optics, 2 runs (32 atoms, 32 k-points): 20 s (1 k-point for the optics, 65 empty bands) and 7.8 min (145 empty bands) on 16 vCPUs (AMD EPYC).", "Together these used 2.6 vCPU-hours."]}}